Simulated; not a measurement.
{"formula": "NbFe5Al4", "space_group": "P4/mmm", "property": "altermagnetism and spin splitting", "method": {"name": "r²SCAN", "program": "dft", "known_error": "Its classing of a given order agreed with a second analysis for all 137 antiferromagnets in our tests, so it is as sure as the calculated order and structure."}, "notes": ["In the calculated order, spins are parallel out to 2.63 Å, and opposed in all of the Fe2–Fe3 pairs at 2.83 Å and in none of the Fe2–Fe2 pairs at 3.01 Å. An element's sites are numbered as they come in the structure. The real crystal's pattern can be another.", "The remaining notes are on the crystal's structure and ground state.", "r²SCAN puts the magnetic metals Cr, Fe and Co too low in energy beside many of their compounds, so one that has been made can seem unstable, most of all where that element is among its competing phases.", "r²SCAN can give a metal moments that are too large, or that the real one lacks, and can choose the wrong order."], "caution": "The crystal's structure or ground state is in some doubt; see the notes after the results.", "values": {"is_altermagnet": false, "largest_spin_moment_within_a_sphere_μB": 2.19}, "structure": {"cell": {"a": 3.04, "c": 13.925}, "sites": [["Nb", "1a", 0, 0, 0], ["Fe", "1d", 0.5, 0.5, 0.5], ["Fe", "2h", 0.5, 0.5, 0.1079], ["Fe", "2h", 0.5, 0.5, 0.3111], ["Al", "2g", 0, 0, 0.2074], ["Al", "2g", 0, 0, 0.4035]], "relaxed_in": "r²SCAN", "starting_structure": "a calculated one from the Alexandria database"}, "ground_state": {"method": "r²SCAN", "program": "dft", "energy_above_hull_meV_per_atom": 131, "magnetic_order": "antiferromagnetic"}, "notes_on_the_results": {"notes": ["It isn't an altermagnet, since a translation takes one spin's atoms to the other's, which makes the two spins' bands the same at every k-point. None of the orders that were searched is one.", "The remaining notes are on the crystal's structure and ground state.", "In its magnetic order, a distortion strains the crystal by up to 1.9%, which is averaged out in the structure that is given."]}}